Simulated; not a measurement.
{"formula": "Ti6Co16Si7", "space_group": "Fm-3m", "property": "surface energy and work function", "of": {"face": "(1 1 1)", "terminations": ["Co, with 3 Si at 0.92 Å, Co at 1.84 Å, 3 Co at 2.01 Å, 3 Ti at 2.24 Å, 3 Co at 3.36 Å and CoSi4 at 4.10 Å beneath it as cut", "3 Co, with 3 Ti at 0.23 Å, 3 Co at 1.35 Å and Co at 2.03 Å beneath it as cut"]}, "method": {"name": "r²SCAN on a slab", "program": "dft", "known_error": "In our r²SCAN tests on four faces of Fe and Ni, work functions were 0.25 to 1.0 eV too low, and Fe's mean surface energy matched measurement; other magnets' are untested."}, "notes": ["The slab was started in the crystal's magnetic order, and no other was tried at the face.", "The surface stress is rough: in our test on one face of a metal, it went from 0.8 to 1.9 N/m with the mesh and the thickness.", "The moments are sizes, for each element's outermost atoms, however deep those lie. Each is within a sphere whose radius is about 0.4 of its atom's shortest bond, so a change in that bond at the face changes the value by that alone.", "The cut parts a slightly buckled plane of atoms, and a face that ends in the whole plane can have very different values.", "The cut breaks 18.8 Co–Si (2.26 to 2.44 Å), 16.9 Ti–Co (2.69 to 2.70 Å), 11.3 Co–Co (2.47 to 2.63 Å), 11.3 Ti–Si (2.81 Å) and 11.3 Ti–Ti (3.23 Å) bonds per nm², for the two new faces together.", "The slab's two sides differ, so its energy and stress are their means, and any pair of numbers is in the order of the terminations.", "The slab is bare and stoichiometric. A learned potential (PET-OMat) chose its cut and starting positions, from which r²SCAN relaxed it, with its middle held. A reconstruction may have been missed, and no other thickness was tried.", "The remaining notes are on the crystal's structure and ground state.", "r²SCAN puts the magnetic metals Cr, Fe and Co too low in energy beside many of their compounds, so one that has been made can seem unstable, most of all where that element is among its competing phases.", "r²SCAN can give a metal moments that are too large, or that the real one lacks, and can choose the wrong order."], "structure": {"cell": {"a": 11.077}, "sites": [["Ti", "24e", 0.2938, 0, 0], ["Co", "32f", 0.1188, 0.1188, 0.1188], ["Co", "32f", 0.3292, 0.3292, 0.3292], ["Si", "4a", 0, 0, 0], ["Si", "24d", 0, 0.25, 0.25]], "relaxed_in": "r²SCAN", "starting_structure": "a calculated one from the Materials Project", "slab": {"atoms": 58, "thickness_A": 12.8, "surface_cell": {"a": 7.83, "b": 7.83, "gamma": 120.0}}}, "values": {"mean_surface_energy_J_per_m2": 2.36, "work_function_eV": [4.23, 4.06], "mean_tensile_surface_stress_averaged_over_directions_N_per_m": 1.3, "outer_atoms_move_out_from_slab_middle_A": [{"Co": -0.14}, {"Co": 0.02}], "moment_within_spheres_of_topmost_atoms_μB": [{"Co": 1.89}, {"Co": 1.84}], "their_moment_within_spheres_in_the_crystal_μB": [{"Co": 0.74}, {"Co": 1.14}]}, "ground_state": {"method": "r²SCAN", "program": "dft", "energy_above_hull_meV_per_atom": 69, "magnetic_order": "antiferromagnetic"}, "notes_on_the_results": {"notes": ["Another cut of this face gives 2.43 J/m², as the mean of its two sides."]}, "run_times": {"this_property": ["The learned potential PET-OMat, first guess at the structure, which DFT may not use (29 atoms): 13 s on 4 vCPUs (AMD EPYC).", "The learned potential PET-OMat, screening and relaxations of candidate slabs, 3 runs (at most 96 atoms): from 48 s (1 face) to 2.4 min (3 faces) on 16 vCPUs, summing to 4.2 min.", "r²SCAN relaxation in a fixed cell, 4 runs (spin-polarised, cell with vacuum, 6 steps): from 4.7 min (58 atoms, 25 k-points) to 19 min (87 atoms, 20 k-points) on 16 vCPUs (Intel Xeon), summing to 39 min.", "r²SCAN single point, 7 runs (spin-polarised): from 83 s (58 atoms, 49 k-points, cell with vacuum) to 6.2 min (29 atoms, 595 k-points) on 16 vCPUs, summing to 23 min.", "Together these used 18 vCPU-hours.", "These runs were for 4 cuts of its faces together."]}}